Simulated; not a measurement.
{"formula": "HoCuSb2", "space_group": "P4/nmm", "property": "vacancy", "of": {"defect": "Cu vacancy", "charge": 0}, "method": {"name": "r²SCAN supercell, relaxed in a fixed cell", "program": "our DFT code", "known_error": "In 25 pure metals the vacancy's energy was 0.3 eV from the measured one on average and up to 1.1 eV off; no alloy or metallic compound was checked, and of magnetic compounds only two oxides, whose O vacancies were 0.3 and 0.9 eV too high."}, "notes": ["It is in a supercell of 48 atoms that repeats every 9.5 Å.", "The 4f electrons of Ho are held in the core, so their moments are left out, and their number can't change beside a vacancy.", "In the compound the chemical potential of Cu is at most its element's, and wherever it is lower, the vacancy costs less by as much.", "The values leave out spin–orbit coupling.", "The remaining notes are on the crystal's structure and ground state.", "Ho is calculated as trivalent, with its 4f electrons held in the core, so their moment and levels are left out. Its PAW file is pslibrary's, regenerated with an added f projector that was set by agreement with VASP.", "The ground state's values with spin–orbit coupling are our DFT code's without it, plus the changes that VASP finds in r²SCAN, since our DFT code can't add it with our PAW files that hold 4f electrons in the core."], "structure": {"origin_choice": 2, "cell": {"a": 4.243, "c": 9.991}, "sites": [["Ho", "2c", 0.25, 0.25, 0.2518], ["Cu", "2a", 0.75, 0.25, 0], ["Sb", "2b", 0.75, 0.25, 0.5], ["Sb", "2c", 0.25, 0.25, 0.8404]], "relaxed_in": "r²SCAN", "starting_structure": "a calculated one from the Materials Project"}, "values": {"formation_energy_with_its_atom_put_in_its_element_eV": 0.16, "the_same_with_no_atom_moved_eV": 0.28, "element_as": "fcc Cu (space group Fm-3m)", "change_of_net_moment_without_4f_moments_muB": 0.0}, "ground_state": {"method": "r²SCAN", "program": "our DFT code", "energy_above_hull_meV_per_atom": 3, "magnetic_order_without_4f_moments": "none"}, "notes_on_the_results": {"notes": ["Relaxing moves the nearest atoms: 4 Sb by 0.08 Å inwards; 4 Cu by 0.06 Å outwards.", "A learned potential (PET-OMat) gave DFT its first guess, and found no other low minimum by pushing the atoms around this vacancy."]}, "run_times": {"this_property": ["The learned potential PET-OMat, relaxations of a supercell with a vacancy (47 atoms, 1 defect position): 28 s on 16 vCPUs (AMD EPYC).", "Our DFT code, r²SCAN relaxation in a fixed cell, 2 runs (18 k-points, 4 steps): 63 s (47 atoms) and 63 s (48 atoms) on 16 vCPUs (AMD EPYC).", "Our DFT code, r²SCAN single point, 4 runs (47 atoms): from 46 s (18 k-points) to 7.3 min (150 k-points) on 16 vCPUs (AMD EPYC), summing to 11 min.", "Our DFT code, r²SCAN single point, 2 runs (8 atoms): 18 s (108 k-points) and 94 s (900 k-points) on 4 vCPUs (AMD EPYC).", "Together these used 3.8 vCPU-hours.", "Its runs, timed or not, include those on the perfect crystal, but not any shared ones behind its element's energy."]}}